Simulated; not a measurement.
{"formula": "Mn3Fe9C4", "space_group": "P1", "property": "Bader charges", "method": {"name": "r²SCAN, with Bader's analysis of the density", "program": "our DFT code", "known_error": "In our tests on over 100 crystals, our DFT code's and VASP's mean charges of an element differed by 0.01 e in the median, and by about 0.3 e at most, in perchlorates, where our DFT code's match a calculation with all the electrons."}, "notes": ["Sites are numbered by element in the order of the structure's list, and are given only where an element's atoms differ by 0.05 e or more.", "A Bader charge is not an oxidation state: in a salt it's usually smaller, and in an alloy it also counts how the atoms share the space.", "Our own script averages the atoms' charges, and gives any maximum of the density on a bond between two like atoms of a non-metal or metalloid to those atoms.", "Electrons between the atoms, as in an electride, count as an atom's unless the density has a maximum there.", "The remaining notes are on the crystal's structure and ground state.", "r²SCAN puts the magnetic metals Cr, Fe and Co too low in energy beside many of their compounds, so one that has been made can seem unstable, most of all where that element is among its competing phases.", "r²SCAN can give a metal moments that are too large, or that the real one lacks, and can choose the wrong order."], "values": {"mean_charges_e": {"Mn": 0.67, "Fe": 0.39, "C": -1.37}, "charges_of_unlike_sites_e": {"Fe1": 0.36, "Fe2": 0.38, "Fe3": 0.37, "Fe4": 0.4, "Fe5": 0.45, "Fe6": 0.43, "Fe7": 0.36, "Fe8": 0.34, "Fe9": 0.4}, "mean_basin_volumes_Å3": {"Mn": 9.8, "Fe": 10.3, "C": 9.2}}, "structure": {"cell": {"a": 4.686, "b": 5.162, "c": 6.585, "alpha": 90.02, "beta": 85.82, "gamma": 90.06}, "sites": [["Mn", "1a", 0, 0, 0], ["Mn", "1a", 0.1864, 0.503, 0.6338], ["Mn", "1a", 0.6918, 0.6513, 0.5029], ["Fe", "1a", 0.1691, 0.4924, 1.0043], ["Fe", "1a", 0.1857, 0.7812, 0.3033], ["Fe", "1a", 0.5086, 0.8658, 0.8372], ["Fe", "1a", 0.5104, 0.1538, 0.144], ["Fe", "1a", 0.5101, 0.1356, 0.5115], ["Fe", "1a", 0.6823, 0.6347, 0.1299], ["Fe", "1a", 0.6642, 0.3606, 0.8157], ["Fe", "1a", 1.0241, 0.2799, 0.3234], ["Fe", "1a", 1.0112, 1, 0.6252], ["C", "1a", 0.2836, 0.193, 0.808], ["C", "1a", 0.4062, 0.4535, 0.3433], ["C", "1a", 0.7983, 0.949, 0.308], ["C", "1a", 0.8854, 0.6927, 0.8136]], "relaxed_in": "r²SCAN", "starting_structure": "a calculated one from the Alexandria database"}, "ground_state": {"method": "r²SCAN", "program": "our DFT code", "energy_above_hull_meV_per_atom": 147, "magnetic_order": "ferromagnetic"}, "run_times": {"this_property": ["Our DFT code, r²SCAN single point with Bader charges (16 atoms, 540 k-points, spin-polarised): 5.3 min on 16 vCPUs (Intel Xeon)."]}}